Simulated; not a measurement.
{"formula": "BaMnGa3", "space_group": "Pm-3m", "property": "plasma frequency and Fermi velocity", "method": {"name": "r²SCAN", "program": "The DFT code and BoltzTraP2 26.3.1", "known_error": "In our tests on 28 metals, its plasma frequencies missed the measured ones by 13% in the median and were mostly too high, most of all in the magnets Fe and FeSn, at 1.7 and 2.6 times the measured."}, "notes": ["BoltzTraP2 interpolated the bands from 220 irreducible k-points. The sums over the Fermi surface are at 300 K, without spin–orbit coupling. The plasma frequency is Drude's, unscreened. All electrons are taken to have one mean free path λ, which isn't calculated. Correlations that make electrons heavier are left out.", "These are the figures of the magnetic order that is given, and can change much with that order.", "The remaining notes are on the crystal's structure and ground state.", "r²SCAN can give a metal moments that are too large, or that the real one lacks, and can choose the wrong order."], "structure": {"cell": {"a": 4.821}, "sites": [["Ba", "1a", 0, 0, 0], ["Mn", "1b", 0.5, 0.5, 0.5], ["Ga", "3c", 0, 0.5, 0.5]], "relaxed_in": "r²SCAN", "starting_structure": "a calculated one from the Alexandria database"}, "values": {"plasma_frequency_eV": 1.5, "rms_fermi_velocity_1e5_m_per_s": 4.94, "resistivity_times_mean_free_path_1e-16_ohm_m2": 110}, "ground_state": {"method": "r²SCAN", "program": "dft", "energy_above_hull_meV_per_atom": 81, "magnetic_order": "antiferromagnetic"}, "notes_on_the_results": {"notes": ["On their own k-mesh, these sums have 0.079 states per eV and atom at the Fermi level."]}, "run_times": {"this_property": ["r²SCAN single point with band energies, 7 runs (10 atoms, 432 k-points, spin-polarised): from 6 s (bands at 20 k-points) to 46 s (bands at 320 k-points) on 16 vCPUs (AMD EPYC), summing to 3.0 min.", "BoltzTraP2, band interpolation and Boltzmann transport, 4 runs (10 atoms, 6 bands): from 3 s (20 irreducible k-points) to 5 s (220 irreducible k-points) on 4 vCPUs (AMD EPYC), summing to 16 s.", "Together these used 50 vCPU-minutes."]}}